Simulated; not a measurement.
{"material": "amorphous Ni₈₁Zr₁₉", "nominal_atomic_percent": {"Ni": 81.0, "Zr": 19.0}, "how_its_cells_were_made": "The learned potential PET-MAD-S 1.6 cooled 6 melts of about 100 atoms (starting temperature 1700 to 1900 K) at 13 to 15 K/ps, with its pressure corrected to DFT's, to 45% of their starting temperature, and then to 300 K in a few ps. VASP, in r²SCAN at one k-point, with collinear spin from a ferromagnetic start, then relaxed each glass's atoms and volume at 0 K. So fast a quench leaves more disorder than a real glass has, and the composition may really crystallise or unmix.", "cell": "Number 3 of 6. One cell's values scatter about the glass's.", "atoms_in_the_cell": {"Ni": 81, "Zr": 19}, "structure": {"method": "A learned potential's quench, relaxed in r²SCAN by VASP.", "cubic_cell_side_angstrom": 10.778, "positions_angstrom": {"Ni": [[4.14, 5.38, 10.14], [9.61, 6.26, 0.92], [1.58, 5.87, 0.92], [9.26, 8.7, 1.73], [9.41, 3.1, 8.04], [6.63, 2.44, 3.71], [9.03, 6.81, 3.27], [8.87, 2.57, 3.33], [6.79, 6.46, 4.12], [4.08, 7.1, 8.39], [0.08, 7.68, 6.66], [8.72, 6.88, 5.7], [1.88, 6.33, 7.22], [10.35, 8.8, 8.69], [7.24, 2.81, 1.16], [4.24, 6.14, 6.26], [1.03, 2.89, 1.24], [3.71, 4.41, 4.56], [8.04, 4.96, 7.13], [8.99, 7.03, 8.04], [5.0, 2.13, 1.69], [1.15, 10.49, 9.52], [8.67, 4.79, 4.57], [8.07, 0.87, 7.11], [6.4, 9.88, 6.65], [0.58, 0.34, 1.05], [2.76, 2.03, 8.43], [0.83, 1.54, 7.14], [5.35, 8.53, 2.95], [2.73, 10.01, 0.78], [1.85, 3.24, 3.73], [5.38, 0.45, 0.0], [10.33, 5.31, 6.82], [6.98, 2.95, 7.91], [3.43, 9.85, 4.63], [1.12, 3.85, 7.84], [6.1, 1.49, 5.95], [4.33, 10.58, 2.37], [10.35, 8.57, 4.51], [2.11, 5.69, 3.26], [5.23, 8.13, 5.2], [9.37, 1.54, 1.23], [0.51, 7.36, 2.62], [7.26, 9.55, 0.1], [9.02, 9.29, 6.54], [4.47, 6.43, 3.72], [1.69, 4.81, 5.57], [1.82, 1.02, 4.88], [8.1, 2.8, 5.74], [3.34, 4.56, 7.93], [10.2, 0.34, 5.26], [3.83, 0.6, 6.55], [5.7, 10.47, 4.42], [9.55, 10.26, 10.52], [0.06, 6.19, 4.7], [4.55, 6.57, 1.39], [9.41, 3.74, 0.38], [1.94, 8.31, 8.5], [4.71, 2.8, 7.23], [3.87, 8.92, 6.91], [7.94, 0.64, 4.67], [5.94, 4.75, 0.7], [5.9, 6.98, 10.02], [2.92, 8.04, 2.28], [9.47, 10.66, 2.97], [0.24, 1.66, 3.13], [2.67, 2.82, 6.15], [5.64, 5.08, 8.17], [5.76, 9.16, 9.07], [2.24, 3.86, 10.08], [5.81, 0.8, 8.26], [9.95, 0.29, 8.19], [5.04, 8.95, 0.68], [8.02, 9.64, 8.62], [2.11, 6.14, 9.44], [7.9, 4.81, 2.26], [2.89, 1.54, 0.05], [2.52, 1.35, 2.32], [3.29, 7.8, 10.55], [8.65, 7.8, 10.17], [5.61, 4.39, 2.97]], "Zr": [[7.75, 8.89, 4.37], [3.37, 4.08, 1.71], [7.68, 5.0, 9.77], [7.08, 7.2, 1.53], [3.59, 10.33, 9.08], [1.26, 9.92, 3.16], [1.28, 9.93, 6.64], [10.58, 3.03, 5.48], [0.73, 8.32, 0.22], [10.56, 4.58, 2.61], [10.63, 5.44, 9.44], [7.01, 0.29, 2.11], [4.2, 1.87, 4.19], [0.3, 2.08, 9.76], [6.06, 4.39, 5.59], [4.93, 2.88, 9.82], [2.41, 7.5, 4.97], [7.89, 1.36, 9.81], [6.58, 7.37, 7.27]]}}, "density": {"method": "The volume that VASP's r²SCAN gave after the learned potential's quench.", "known_error": "Against 31 measured amorphous metals it was 3% high on average, and its root-mean-square error in a change was 9%.", "g_per_cm3": 8.6}}